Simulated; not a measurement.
{"property": "core-level binding energies and their shifts (XPS)", "surface": "bare NiSi(010), in the setting Pnma, whose b is the shortest axis", "species": "GaCl3 (gallium trichloride), after a reaction on the surface. It is split into Cl2Ga (bonded to the surface's Ni and Si) and Cl (bonded to the surface's Si). Within the adsorbate 1 Ga–Cl bond opened.", "structure_from": "r²SCAN+rVV10 in our DFT code relaxed it, after a search with a learned potential. That search was for the whole adsorbate and met this product on the way, so other products may lie lower, and the barrier to it wasn't calculated. In that functional it lies at -3.02 eV from the clean slab and the free adsorbate.", "series": ["Core levels of the products of the adsorption of compounds of Ga on bare NiSi(010), in the setting Pnma, whose b is the shortest axis, changing the ligands", "Core levels of the products of the adsorption of the compounds MCl3 on bare NiSi(010), in the setting Pnma, whose b is the shortest axis, changing the central atom M", "Core levels of the products of the adsorption of GaCl3 on bare silicides and aluminides, changing the compound"], "slab": "The slab was cut from the bulk crystal, with 5 atomic layers. The lowest 2 are held at the bulk's places. Here its cell has 40 Ni, 40 Si, Ga and 3 Cl in all, on 1.13 nm², which makes 0.89 of the added species per nm². This five-layer slab takes a (1×2) distortion of up to 0.5 Å, which is calculated and not a measured one, and an adsorbate can change it. The clean face is metastable, as a rearranged form of a slab of 80 atoms lies about 0.1 eV lower in r²SCAN+rVV10.", "definition": "A binding energy is the energy that takes one electron out of that atom's core shell, with the other electrons relaxed and the nuclei held, as in the main line of an X-ray photoelectron spectrum (XPS). It counts from the Fermi level. For a shift from a gas, the clean face's work function is added. A shift is this line less the other, so that a positive one is a higher binding energy. Its initial-state part is the change in the depth of the shell's Kohn–Sham level without a hole, and its final-state part is the rest, which is negative where the hole is better screened. Satellites, multiplets and vibrations are left out.", "method": "Plane-wave PAW DFT in VASP 6.6.1, in r²SCAN, RPBE and PBEsol, all on that one structure, with a cutoff of 450 eV, real-space projectors, Gaussian smearing of 0.15 eV, a shifted 3×3 mesh, and the Coulomb kernel cut off across the vacuum. The PAW files are Ni, Si_GW, Ga_d and Cl_GW. Each energy is the difference of two self-consistent total energies, with and without the hole (ΔSCF). The hole is spherical and has no spin, and the rest of the core is frozen. The runs have no spin. The electron goes to the Fermi level. Our own classical correction, for a charge and its mirror image with the calculated dipole, takes out the repulsion of the hole's periodic images. Charges are Bader's, from critic2, and count the hole's own. They're only a rough guide to a shift, since a hole makes its atom's basin swell, and the border between two atoms of one element moves easily. So a species' gain of Bader electrons overstates what the hole draws from the slab, most of all where its atom is bonded to the surface. A bond here is a distance within about 0.4 Å of the sum of two covalent radii.", "scale": "The calculation gives only differences, so each functional is made to match one measured line of each element, which no shift depends on: Ga 2p3/2 at 1116.4 eV from the Fermi level in gallium (as given by the X-Ray Data Booklet); Cl 2p3/2 at 207.39 eV in HCl gas (as given by Beach, 1985); Ni 2p3/2 at 852.8 eV from the Fermi level in NiAl (as given by Hsu et al., 1988); Si 2p3/2 at 107.1 eV in SiH4 gas (our estimate from the 107.3 eV that Ozaki et al., 2016 give for Si 2p, which we take for the doublet's centre).", "known_errors": "Our lab check was on faces of metals, clean and with atoms or small molecules. r²SCAN missed 19 measured shifts of the substrate's own top atoms by 0.07 eV on average, or 20% of their mean size (RPBE by 0.06 eV and PBEsol by 0.06 eV), and by 0.1 at most, and had the right sign in 15 of the 15 of 0.2 eV or more. It missed 34 binding energies by 0.20 eV on average, or 0.05% (RPBE by 0.26 eV and PBEsol by 0.27 eV), and by 0.7 at most. In a change of those from one species or surface to another it missed by 0.29 eV, or 23% of the changes' mean size. That met our own marks. It had no case like this one, with such a species on this sort of substrate, so these values' errors may be larger. The scale of Ga and Ni is set in a metallic crystal, and carries over to other materials less well. On such scales r²SCAN's binding energies of gases were off from measurements by -0.1 to +0.1 eV for Sn, -1.2 to -0.3 eV for Ti, -1.1 to -0.3 eV for Cr, +0.3 to +0.4 eV for Fe and +0.2 to +0.9 eV for Co (at most 0.3%), and no other element was tested. A distance between such a line and another element's has that error too, and shifts between like compounds should be surer. On the molecules by which we chose the PAW files, r²SCAN's shifts differed on average from those of all-electron PySCF, whose whole core relaxes, by 0.04 eV for Ga (2%; 4 molecules; 0.29 eV in the final-state part alone), 0.09 eV for Cl (3%; 7 molecules; 0.03 eV in the final-state part alone), 0.08 eV for Ni (8%; 3 molecules; 0.23 eV in the final-state part alone) and 0.18 eV for Si (7%; 6 molecules; 0.11 eV in the final-state part alone). In tests on Al, Cu or Ru, a line moved by 0.02 eV on average and 0.07 at most with the holes twice as far apart, at the same coverage (6 holes, in PBEsol); by 0.01 eV on average and 0.02 at most with a finer k-mesh (6 holes, in PBEsol); by 0.04 eV on average and 0.14 at most with a cutoff of 600 eV and exact projectors (6 holes, in r²SCAN). At the top of a tall species the holes' distance moved one by 0.11 eV. No thicker slab of a metal was tested. No shift of a surface species from a free molecule was checked against measurements, and such a one also has the error of the face's vacuum level. The lines are for this coverage, and include the field of the species in the other cells. In three PBEsol tests outside metals, a quarter of the coverage moved a line by 0.14 to 0.37 eV, or 14 to 27% of the species' change to the vacuum level. A line also depends on its structure: bonds 0.02 Å shorter moved one molecule's Hf 4f by 0.22 eV.", "substrate": {"about": "Its own lines are of a hole in a supercell of 96 atoms of the bulk crystal, at the slab's calculated lattice. The scales' crystals have lattices of their own, so even a pure metal's line can differ a little from the one that sets its scale.", "binding_energy_eV": {"Ni 2p3/2": {"r²SCAN": 853.74, "RPBE": 853.68, "PBEsol": 853.66}, "Si 2p3/2": {"r²SCAN": 99.57, "RPBE": 99.68, "PBEsol": 99.77}}, "clean_face's_work_function_eV": {"r²SCAN": 4.72, "RPBE": 4.54, "PBEsol": 4.73}, "work_function_with_the_species_in_r²SCAN_eV": 5.71}, "lines": [{"line": "Ga 2p3/2", "atom": "Ga1", "which_is": "Ga in Cl2Ga, bonded to 2 Cl, and to 2 Si of the surface", "atoms_like_it_with_itself": 1, "bond_lengths_ang": {"Cl": [2.15, 2.36], "surface Si": [2.45, 2.48]}, "height_over_the_clean_face's_outermost_heavy_atom_ang": 1.9, "binding_energy_eV": {"r²SCAN": 1116.45, "RPBE": 1116.41, "PBEsol": 1116.39}, "in_r²SCAN": {"bader_charge_without_and_with_the_hole_e": [0.9, 0.76], "species'_gain_of_bader_electrons_with_the_hole": 1.08, "correction_for_the_hole's_images_already_included_eV": -0.01}}, {"line": "Cl 2p3/2", "atom": "Cl2", "which_is": "Cl, bonded to Si of the surface", "atoms_like_it_with_itself": 1, "bond_lengths_ang": {"surface Si": [2.08]}, "height_over_the_clean_face's_outermost_heavy_atom_ang": 2.0, "binding_energy_eV": {"r²SCAN": 198.46, "RPBE": 198.48, "PBEsol": 198.49}, "in_r²SCAN": {"bader_charge_without_and_with_the_hole_e": [-0.75, -0.07], "species'_gain_of_bader_electrons_with_the_hole": 0.41, "correction_for_the_hole's_images_already_included_eV": -0.02}}, {"line": "Cl 2p3/2", "atom": "Cl3", "which_is": "Cl in Cl2Ga, bonded to Ga, and to Ni of the surface", "atoms_like_it_with_itself": 1, "bond_lengths_ang": {"Ga": [2.36], "surface Ni": [2.32]}, "height_over_the_clean_face's_outermost_heavy_atom_ang": 2.2, "binding_energy_eV": {"r²SCAN": 197.98, "RPBE": 198.06, "PBEsol": 198.09}, "in_r²SCAN": {"bader_charge_without_and_with_the_hole_e": [-0.58, -0.01], "species'_gain_of_bader_electrons_with_the_hole": 0.61, "correction_for_the_hole's_images_already_included_eV": -0.03}}, {"line": "Cl 2p3/2", "atom": "Cl4", "which_is": "Cl in Cl2Ga, bonded to Ga", "atoms_like_it_with_itself": 1, "bond_lengths_ang": {"Ga": [2.15]}, "height_over_the_clean_face's_outermost_heavy_atom_ang": 3.7, "binding_energy_eV": {"r²SCAN": 197.79, "RPBE": 197.88, "PBEsol": 197.86}, "in_r²SCAN": {"bader_charge_without_and_with_the_hole_e": [-0.57, 0.06], "species'_gain_of_bader_electrons_with_the_hole": 0.72, "correction_for_the_hole's_images_already_included_eV": -0.13}}, {"line": "Ni 2p3/2", "atom": "Ni5", "which_is": "surface Ni bonded to 4 Si, and to Cl of the species", "atoms_like_it_with_itself": 1, "bond_lengths_ang": {"Si": [2.22, 2.27, 2.34, 2.34], "species Cl": [2.32]}, "height_over_the_clean_face's_outermost_heavy_atom_ang": 0.2, "binding_energy_eV": {"r²SCAN": 852.82, "RPBE": 852.79, "PBEsol": 852.79}, "shifts": [{"from": "the substrate's own line", "eV": {"r²SCAN": -0.91, "RPBE": -0.89, "PBEsol": -0.88}, "initial-state_part_in_r²SCAN_eV": -0.89, "final-state_part_in_r²SCAN_eV": -0.02}], "in_r²SCAN": {"bader_charge_without_and_with_the_hole_e": [-0.34, 0.01], "correction_for_the_hole's_images_already_included_eV": 0.0}}, {"line": "Si 2p3/2", "atom": "Si6", "which_is": "surface Si bonded to 4 Ni and Si, and to Ga of the species", "atoms_like_it_with_itself": 2, "bond_lengths_ang": {"Ni": [2.29, 2.43, 2.45, 2.47], "Si": [2.47], "species Ga": [2.48]}, "height_over_the_clean_face's_outermost_heavy_atom_ang": 0.2, "binding_energy_eV": {"r²SCAN": 98.88, "RPBE": 99.01, "PBEsol": 99.16}, "shifts": [{"from": "the substrate's own line", "eV": {"r²SCAN": -0.69, "RPBE": -0.67, "PBEsol": -0.6}, "initial-state_part_in_r²SCAN_eV": -0.58, "final-state_part_in_r²SCAN_eV": -0.11}], "in_r²SCAN": {"bader_charge_without_and_with_the_hole_e": [0.17, -0.59], "correction_for_the_hole's_images_already_included_eV": 0.0}}, {"line": "Si 2p3/2", "atom": "Si7", "which_is": "surface Si bonded to 4 Ni and Si, and to Cl of the species", "atoms_like_it_with_itself": 1, "bond_lengths_ang": {"Ni": [2.26, 2.38, 2.42, 2.44], "Si": [2.49], "species Cl": [2.08]}, "height_over_the_clean_face's_outermost_heavy_atom_ang": 0.1, "binding_energy_eV": {"r²SCAN": 99.77, "RPBE": 99.84, "PBEsol": 99.94}, "shifts": [{"from": "the substrate's own line", "eV": {"r²SCAN": 0.21, "RPBE": 0.16, "PBEsol": 0.17}, "initial-state_part_in_r²SCAN_eV": 0.11, "final-state_part_in_r²SCAN_eV": 0.1}], "in_r²SCAN": {"bader_charge_without_and_with_the_hole_e": [0.91, 0.13], "correction_for_the_hole's_images_already_included_eV": 0.0}}], "agreement_of_the_functionals": {"shifts_whose_sign_they_agree_on": 3, "shifts_whose_sign_they_disagree_on": 0, "their_mean_span": "0.06 eV, or 9% of the shifts' mean size"}, "clean_face's_top_atoms'_binding_energies_in_r²SCAN_eV": ["Si bonded to 4 Ni and Si, 0.0 Å deep: 98.99", "Ni bonded to 4 Si, 0.0 Å deep: 852.90", "Si bonded to 5 Ni, 0.0 Å deep: 99.49", "Ni bonded to 5 Si, 0.1 Å deep: 852.82", "Ni bonded to 6 Si, 1.4 Å deep: 853.49", "Si bonded to 6 Ni and Si, 1.7 Å deep: 99.35", "Ni bonded to 6 Si, 2.0 Å deep: 853.55"], "structure": {"about": "In Å, with z along the outward normal. The atoms with lines are numbered, and the rest of the species and the slab's nearest atoms follow.", "cell_ang": [[10.179, 0.0, 0.0], [0.0, 11.095, 0.0], [0.0, 0.0, 21.0]], "atoms": ["Ga1 0.00 0.00 0.00", "Cl2 4.15 0.64 0.14", "Cl3 -1.24 -1.98 0.35", "Cl4 0.58 0.88 1.87", "Ni5 -0.52 -2.85 -1.69", "Si6 -1.27 1.28 -1.70", "Si7 3.74 1.33 -1.77", "Si 0.43 -3.71 -3.50", "Ni 2.03 2.80 -1.93", "Si -1.87 -1.96 -3.28", "Ni -3.00 2.77 -1.89", "Si -1.23 -5.08 -1.92", "Si 1.20 -1.27 -1.72", "Ni 2.17 0.33 -3.25", "Ni 4.62 3.57 -2.03", "Ni -2.89 0.30 -3.22", "Ni 4.70 -0.29 -3.32", "Ni -0.46 3.58 -1.98", "Ni -0.35 -0.28 -3.38", "Si 0.49 1.92 -3.31", "Si 5.64 1.90 -3.27", "Ni -3.03 -3.57 -2.00", "Ni 2.08 -3.50 -1.98", "Si 3.02 3.82 -3.58", "Si -2.04 3.77 -3.57", "Si 3.77 0.85 -5.08", "Si -1.32 0.86 -5.09", "Ni -0.45 -2.32 -5.15", "Si -3.88 -1.39 -2.00"]}, "run_times": ["the ground state of a slab in VASP, in PBEsol and then RPBE and then r²SCAN (84 atoms): 1,426 s on 16 vCPUs (AMD EPYC).", "a core hole of a slab in VASP, in PBEsol and then RPBE and then r²SCAN, 7 runs (84 atoms): 1,383 to 4,007 s each on 16 vCPUs (AMD EPYC)."]}